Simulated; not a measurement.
{"material": "amorphous Zr₅₀Si₃₁Al₁₉", "nominal_atomic_percent": {"Al": 19.0, "Si": 31.0, "Zr": 50.0}, "how_its_cells_were_made": "The learned potential PET-MAD-S 1.6 cooled 6 melts of about 100 atoms (starting temperature 2300 to 2900 K) at 26 to 31 K/ps, with its pressure corrected to DFT's, to 45% of their starting temperature, and then to 300 K in a few ps. VASP, in r²SCAN at one k-point, without spin, then relaxed each glass's atoms and volume at 0 K. So fast a quench leaves more disorder than a real glass has, and the composition may really crystallise or unmix.", "cell": "Number 4 of 6. One cell's values scatter about the glass's.", "atoms_in_the_cell": {"Al": 20, "Si": 32, "Zr": 52}, "structure": {"method": "A learned potential's quench, relaxed in r²SCAN by VASP.", "cubic_cell_side_angstrom": 12.528, "positions_angstrom": {"Al": [[4.86, 6.18, 2.59], [4.52, 3.79, 7.46], [0.73, 5.33, 3.44], [11.44, 10.25, 5.53], [1.45, 8.82, 12.14], [5.41, 0.5, 2.68], [6.72, 0.93, 0.52], [11.65, 5.24, 7.9], [5.64, 7.88, 12.04], [5.57, 8.63, 3.03], [1.51, 0.58, 8.09], [11.87, 4.32, 5.54], [9.39, 4.5, 9.5], [7.25, 2.47, 9.32], [2.45, 3.46, 2.22], [1.73, 9.43, 6.5], [9.12, 11.31, 6.12], [8.64, 0.87, 7.66], [9.79, 1.19, 10.17], [9.68, 1.21, 5.29]], "Si": [[3.28, 8.94, 8.72], [0.94, 8.33, 2.16], [0.16, 6.79, 11.64], [3.55, 11.28, 1.77], [3.27, 4.9, 9.36], [5.98, 0.81, 7.9], [8.04, 4.66, 1.55], [8.94, 9.77, 1.43], [8.97, 7.29, 4.65], [2.32, 11.82, 5.78], [1.03, 1.66, 1.07], [1.64, 5.8, 5.88], [6.52, 10.12, 10.86], [10.87, 3.25, 11.23], [6.57, 10.05, 6.48], [11.95, 6.67, 1.51], [5.75, 2.46, 4.26], [11.93, 9.18, 7.76], [6.19, 5.39, 6.72], [5.58, 2.64, 11.4], [1.61, 2.89, 4.8], [9.46, 3.59, 5.08], [8.39, 6.88, 9.16], [10.05, 3.42, 1.27], [7.84, 12.08, 2.31], [2.32, 3.41, 12.03], [7.3, 5.86, 12.05], [2.72, 12.35, 10.4], [10.21, 10.02, 9.9], [0.07, 0.04, 2.66], [11.51, 11.77, 11.08], [4.33, 8.96, 6.47]], "Zr": [[7.9, 9.82, 4.0], [6.25, 5.12, 9.49], [0.53, 1.54, 10.82], [2.87, 7.64, 4.33], [0.61, 4.62, 10.24], [2.23, 6.05, 1.09], [11.06, 11.92, 8.17], [3.53, 8.67, 1.37], [1.58, 3.59, 7.47], [8.22, 2.22, 2.92], [11.75, 2.52, 3.31], [4.58, 5.0, 11.97], [7.72, 7.31, 1.95], [11.24, 9.25, 12.44], [3.82, 6.52, 7.27], [10.83, 2.61, 7.69], [6.29, 7.56, 5.34], [3.91, 4.43, 4.7], [9.17, 8.72, 7.13], [6.17, 10.45, 0.97], [4.17, 11.37, 7.91], [7.2, 2.9, 6.47], [11.88, 7.33, 5.69], [1.18, 10.39, 3.75], [8.45, 8.47, 11.38], [6.81, 0.07, 5.3], [10.04, 5.84, 12.23], [3.15, 7.18, 10.66], [5.47, 3.39, 1.76], [11.0, 7.4, 9.57], [5.79, 0.09, 10.55], [10.21, 11.75, 3.34], [0.05, 0.71, 5.57], [3.84, 10.16, 11.32], [4.44, 10.72, 4.46], [8.17, 3.04, 11.87], [2.6, 0.83, 3.3], [7.19, 4.96, 4.12], [0.94, 10.32, 9.67], [12.49, 4.15, 0.71], [6.04, 8.37, 8.71], [8.99, 5.62, 6.82], [8.7, 11.59, 11.86], [10.26, 5.34, 3.19], [7.77, 11.04, 8.71], [3.66, 1.08, 0.21], [1.19, 7.07, 8.35], [3.78, 1.48, 6.19], [10.8, 8.6, 3.06], [10.86, 0.99, 0.54], [3.63, 2.22, 9.55], [1.18, 11.53, 0.33]]}}, "density": {"method": "The volume that VASP's r²SCAN gave after the learned potential's quench.", "known_error": "Against 31 measured amorphous metals it was 3% high on average, and its root-mean-square error in a change was 9%.", "g_per_cm3": 5.22}, "resistivity": {"method": "Calculated by the Kubo–Greenwood formula, in r²SCAN without spin, by our plane-wave PAW DFT code, at 500 eV on a shifted 3×3×3 mesh. The formula's delta function is broadened to a half-width of 0.1 eV at 1/e of its height. The conductivity is averaged over the axes. The structure is VASP's relaxed one, with no thermal motion, so the temperature enters only by the Fermi function. Spin–orbit coupling, localisation beyond the cell, and a real sample's impurities, voids and surfaces are left out.", "known_error": "It narrowly missed our bar on 93 measured amorphous metals with under 40% of Mn, Fe and Co. It was about 10% low on average, and the root-mean-square error of the logarithm was 26% (32% among films), against 53% for one constant. By a split made afterwards, the 71 that are based on transition metals give 21% against 28%, with 83% of clearly different pairs in the right order, where our bar is 85%. All ten that measure over 300 µΩ cm came out at 0.4 to 0.7 of that. Only one of the 93 held nitrogen, and none was a boride or phosphide of an early transition metal.", "at_300_k_microohm_cm": 221.0, "at_other_broadenings_microohm_cm": {"0.05 eV": 236.0, "0.2 eV": 218.0, "0.4 eV": 205.0}, "notes_on_the_results": {"cautions": ["The ten checked alloys that were calculated at over 200 µΩ cm came out at 0.5 to 1.4 of their measured values, and mostly too low."]}}, "density_of_states": {"method": "Our sums over the same levels, in r²SCAN without spin, by our plane-wave PAW DFT code, each broadened by exp(−x²/s²) with s = 0.15 eV, and counting both spins.", "known_error": "It wasn't checked against measurements. A measured Sommerfeld coefficient is larger than the bare one, by the electrons' coupling to vibrations and spins.", "at_the_fermi_level_per_ev_and_atom": 0.54}, "run_times": ["r²SCAN ground state and Kubo–Greenwood sums in our DFT code (104 atoms): 152 s on 16 vCPUs (AMD EPYC)."]}